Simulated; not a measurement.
{"formula": "TiV3O8", "space_group": "Cc", "property": "band gap and magnetic moments under pressure", "method": {"name": "r²SCAN+U (U = 1.4 eV on Ti and 1 eV on V), from cells of slightly less and more volume with the shape and atoms relaxed, at 0 K", "program": "dft", "known_error": "In our tests of r²SCAN on nine mostly stiff crystals without moments, the gap's dE/d ln V was on average 1.0 eV from the measured one and its dE/dP 7 meV per GPa, though a soft crystal's error per GPa can be many times that, and those tests say nothing of a magnet's slopes."}, "notes": ["The remaining notes are on the crystal's structure and ground state.", "r²SCAN+U can choose the wrong magnetic order, or give one to a crystal that really has none.", "A U can give moments to a compound with one d electron that really has none, as it does the metal SrVO₃, and VO₂, whose ions really pair."], "caution": "The crystal's structure or ground state is in some doubt; see the notes after the results.", "values": {"gap_slope_with_pressure_meV_per_GPa": -28.5, "gap_slope_with_log_volume_eV": 4.77, "least_direct_gap_slope_with_log_volume_eV": 3.42, "log_moment_slope_with_log_volume": 0.35, "hydrostatic_bulk_modulus_GPa": 168}, "structure": {"cell": {"a": 14.854, "b": 3.713, "c": 12.198, "beta": 124.21}, "sites": [["Ti", "4a", 0, 0.2423, 0], ["V", "4a", 0.0187, 0.3023, 0.3102], ["V", "4a", 0.2085, 0.2002, 0.2955], ["V", "4a", 0.2268, 0.2585, 0.6087], ["O", "4a", 0.0098, 0.2451, 0.8318], ["O", "4a", 0.0329, 0.2577, 0.486], ["O", "4a", 0.0462, 0.2439, 0.1798], ["O", "4a", 0.1757, 0.2505, 0.4225], ["O", "4a", 0.1894, 0.2417, 0.1141], ["O", "4a", 0.2104, 0.2595, 0.7624], ["O", "4a", 0.3602, 0.2538, 0.6851], ["O", "4a", 0.36, 0.2524, 0.4169]], "relaxed_in": "r²SCAN+U (U = 1.4 eV on Ti and 1 eV on V)", "starting_structure": "a calculated one from the Alexandria database"}, "ground_state": {"method": "r²SCAN+U", "program": "dft", "energy_above_hull_meV_per_atom": 22, "band_gap_eV": 0.35, "magnetic_order": "ferromagnetic", "kind_of_order_is_decided_in_this_method": false}, "notes_on_the_results": {"notes": ["With 1% less and more volume (steps of 0.01 in ln V), and the shape and atoms relaxed, in the same magnetic order, the pressure changes by +1.73 and −1.62 GPa, which is a bulk modulus of 168 GPa. Each 1% of volume changes a by 0.36%, b by 0.40% and c by 0.32%, and the angles too.", "The r²SCAN+U gap changes by −47 meV when squeezed and by +48 meV when stretched, so dE/d ln V is 4.77 eV and dE/dP is −28.5 meV per GPa.", "The least direct gap changes by −34 meV when squeezed and by +34 meV when stretched, so its dE/d ln V is 3.42 eV and its dE/dP is −20.4 meV per GPa.", "The integral of the spin density's size, which is 0.32 μB per atom, changes by −0.36% when squeezed and by +0.35% when stretched, so d ln m/d ln V is 0.35. The net moment doesn't change.", "The remaining notes are on the crystal's structure and ground state.", "The magnetic order is undecided, since the lowest states are too close to rank with confidence.", "The gap depends on the order: in r²SCAN+U and on the same k-points, another state, with opposed spins and no net moment, has a gap that is 0.25 eV wider."]}, "run_times": {"this_property": ["r²SCAN+U relaxation in a fixed cell, 9 runs (24 atoms, 144 k-points, spin-polarised): from 63 s (2 steps) to 2.8 min (7 steps) on 16 vCPUs (AMD EPYC), summing to 17 min.", "r²SCAN+U single point with band energies, 3 runs (24 atoms, 144 k-points, bands at 36 k-points, spin-polarised): 44 to 56 s each on 16 vCPUs (AMD EPYC), summing to 2.4 min.", "Together these used 5.3 vCPU-hours."]}}